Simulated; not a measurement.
{"formula": "K3PtHS2O6Cl2", "space_group": "Cmc2_1", "property": "electric field gradients and quadrupole couplings", "method": {"name": "r²SCAN", "program": "dft", "known_error": "In our tests on 74 crystals, 83 quadrupole couplings of various elements lay typically 10% from the measured ones, and within 25% four times in five, though small ones can be far off."}, "notes": ["The gradients are for atoms at rest. Vzz is the tensor's principal value of largest size. A coupling is the size of eQVzz/h, for the isotope's tabulated quadrupole moment Q (Stone, IAEA, INDC(NDS)-0833, 2021). A site's number counts its element's sites in the structure's order.", "Spin–orbit coupling is left out, which can move the gradients at and beside Pt. In our tests it moved some heavy elements' by next to nothing, and Bi's in Bi₂Se₃ by over half.", "Our tests had no ²H. Where water or a CH₃, NH₃ or NH₄ group turns, a measured coupling is an average, and can be far smaller.", "The remaining notes are on the crystal's structure and ground state.", "In our tests on compounds of Rh, Ir, Pd, Pt or Au with oxygen or a halogen, the gap in r²SCAN was typically 30 to 50% narrower than HSE06's, which may itself be too wide.", "With spin–orbit coupling a gap in r²SCAN is usually too narrow, so it needn't be nearer the real one than the gap without."], "caution": "Some of these results are doubtful; see the notes after them.", "values": {"sites": {"K1": {"Vzz_1e21_V_per_m2": 1.24, "asymmetry": 0.56, "isotope": "39K", "quadrupole_coupling_size_MHz": 1.81, "highest_NQR_line_MHz": 0.953}, "K2": {"Vzz_1e21_V_per_m2": 2.0, "asymmetry": 0.49, "isotope": "39K", "quadrupole_coupling_size_MHz": 2.92, "highest_NQR_line_MHz": 1.52}, "Pt": {"Vzz_1e21_V_per_m2": null}, "H": {"Vzz_1e21_V_per_m2": 0.56, "asymmetry": 0.92, "isotope": "2H", "quadrupole_coupling_size_MHz": 0.039, "highest_NQR_line_MHz": 0.038}, "S": {"Vzz_1e21_V_per_m2": -7.57, "asymmetry": 0.49, "isotope": "33S", "quadrupole_coupling_size_MHz": 12.7, "highest_NQR_line_MHz": 6.6}, "Cl": {"Vzz_1e21_V_per_m2": 15.3, "asymmetry": 0.22, "Vzz_axis": "towards a neighbouring Pt", "isotope": "35Cl", "quadrupole_coupling_size_MHz": 30.3, "highest_NQR_line_MHz": 15.3}, "O1": {"Vzz_1e21_V_per_m2": 13.1, "asymmetry": 0.58, "isotope": "17O", "quadrupole_coupling_size_MHz": 8.13, "highest_NQR_line_MHz": 2.31}, "O2": {"Vzz_1e21_V_per_m2": 12.5, "asymmetry": 0.04, "isotope": "17O", "quadrupole_coupling_size_MHz": 7.76, "highest_NQR_line_MHz": 2.33}, "O3": {"Vzz_1e21_V_per_m2": 12.9, "asymmetry": 0.12, "isotope": "17O", "quadrupole_coupling_size_MHz": 7.97, "highest_NQR_line_MHz": 2.39}}}, "structure": {"cell": {"a": 15.078, "b": 10.445, "c": 7.046}, "sites": [["K", "4a", 0, 0.1244, 0], ["K", "8b", 0.2211, 0.3582, 0.1835], ["Pt", "4a", 0, 0.2472, 0.5341], ["H", "4a", 0, 0.4883, 0.7551], ["S", "8b", 0.1093, 0.3505, 0.6858], ["Cl", "8b", 0.1107, 0.1188, 0.3779], ["O", "8b", 0.0789, 0.4836, 0.7488], ["O", "8b", 0.131, 0.2746, 0.8572], ["O", "8b", 0.189, 0.3703, 0.5697]], "relaxed_in": "r²SCAN", "starting_structure": "a measured one from the Crystallography Open Database"}, "ground_state": {"method": "r²SCAN", "program": "dft", "energy_above_hull_meV_per_atom": 46, "magnetic_order": "none"}, "notes_on_the_results": {"notes": ["In 10²¹ V/m², Vzz comes out as +8.3 (asymmetry 0.68) at Pt. That isn't given as a value, since it's what is left of large parts that cancel, on which our codes have disagreed.", "By Löwdin's projections, Cl's p orbital along the axis of Vzz holds 1.71 electrons, and the two across it 1.95 each on average. These counts move charge from anions to cations, so they compare only between sites with like neighbours, and to about 0.03 electron. In our tests such counts followed large changes of a gradient, but not always those of about 10%.", "Where the asymmetry is near 1, Vzz's sign and axis say little."]}, "run_times": {"this_property": ["r²SCAN single point with electric field gradients (30 atoms, 72 k-points): 15 s on 16 vCPUs (AMD EPYC).", "r²SCAN single point (30 atoms, 72 k-points): 25 s on 16 vCPUs (AMD EPYC).", "Together these used 11 vCPU-minutes."]}}